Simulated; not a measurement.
{"material": "amorphous Pr₀.₇Ga₀.₃O₁.₅ on Ge", "family": "amorphous insulators on silicon, germanium and other cubic channels", "design": {"channel": "Ge", "host": "Pr", "guest": "Ga", "share": 0.3, "nitrogen": 0}, "what": "one periodic stack of amorphous Pr₀.₇Ga₀.₃O₁.₅ and Ge(001), with two interfaces", "formula": "Ga15Pr35Ge88O91", "method": "A stack is periodic, with two abrupt interfaces on Ge(001), and has no native oxide, interlayer, hydrogen or fixed charge. The insulator has just enough extra anions to take the electrons of the faces' cut bonds. The insulator was melted and quenched between the faces by the learned potential PET-MAD, with every mass set to 25 u, under restraints that keep the channel whole, its back bonds free of anions, the anions apart and the film unpolarised. Then r²SCAN relaxed it for up to about eight steps at one k-point, with the channel's inner planes held, and lined up the two sides by the potentials at their atoms. The insulator's edges are medians over 6 cells of the glass alone, which PET-MAD quenched and r²SCAN relaxed. They are from PBE0 with 1/ε∞ of exact exchange, in one snapshot of PET-MAD's zero-point and 300 K vibrations. The channel's edges are HSE06's at r²SCAN's lattice, with the valence edge raised as spin–orbit coupling raises r²SCAN's. The code is our DFT code, but for the channel's lattice and spin–orbit shift and the glass's ε∞, which are VASP's.", "check_against_measurements": {"summary": "This method failed its check, against internal photoemission from one group on 12 channels and photoemission from seven groups on silicon. Between channels, a change in the insulator's conduction edge over the channel's valence edge was 0.68 eV off (root mean square), where 0.5 was allowed and predicting no change gives 0.70. A change of insulator was 0.69 eV off for electrons, against 0.64, and 0.87 for holes, against 0.92. Without silica, both were about twice as far off as predicting no change. Against internal photoemission, the conduction edges of insulators other than silica lay 0.5 eV too low on silicon, on average, and 0.5 eV too high on germanium. Barriers for holes were 0.7 eV too high on average, and Al₂O₃'s and HfO₂'s on silicon 0.9 to 2.3 eV too high. Nine of the alloy channels weren't compared, SiGe among them. The channel's gap, which the barrier for electrons subtracts, is unchecked, as are the density, the permittivity and the bonds.", "properties": {}}, "known_limit": "Where our DFT code holds a lanthanide's 4f shell in the core, it uses pslibrary's PAW files with an added f projector. That projector was set by agreement with VASP, so a repeat in VASP isn't wholly independent.", "caveats": ["The potential feels no long-range field, and it sets where the ions near the interface end up, and so the interface's dipole. Melting eight pairs again in r²SCAN moved their mean barriers by up to 0.7 eV, and the standard errors leave that out.", "A stack has a gap if r²SCAN gives it over 0.3 eV at its one k-point. The others are averaged in, and the mean is unsound if they are the majority.", "The learned potential treated Pr as La. DFT has Pr with its 4f shell in the core, so the edges leave out any 4f levels.", "By our own rule, a cell is partly crystallised if its cations' strongest Bragg peak is over half a perfect crystal's. Glassy ones have 0.15 to 0.4 of it, and some lie between.", "The hybrid's gaps of these glasses can miss those of real films by about 2 eV either way. Silica's is 9.9 eV against a measured 8.9 (Afanas'ev and Stesmans, 2000)."], "this_stack": {"electron_barrier_ev": 2.533, "hole_barrier_ev": 2.004, "r2scan_gap_at_one_k_point_ev": 0.837}, "mean_of_all_stacks": {"electron_barrier_ev": 2.487, "hole_barrier_ev": 2.048, "percent_with_a_gap": 80.0}, "partly_crystallised": false, "strongest_bragg_peak_of_the_cations": 0.312, "mean_atom_of_the_channel_faces": {"bonds_to_insulator_anions": 2.0, "bonds_to_insulator_cations": 0.0, "bonds_along_the_face": 0.0, "share_with_under_four_bonds": 0.0}, "largest_force_left_ev_angstrom": 0.283, "quench_ps": 13.8, "structure_from_learned_potential": {"lattice_angstrom": [[11.361, 0.0, 0.0], [0.0, 11.361, 0.0], [0.0, 0.0, 33.401]], "sites_fractional": [["Ge", 0.0003, 0.9876, 0.4208], ["Ge", 0.2765, 0.2671, 0.4264], ["Ge", 0.0351, 0.5169, 0.428], ["Ge", 0.2534, 0.7398, 0.4237], ["Ge", 0.5298, 0.0251, 0.4269], ["Ge", 0.7511, 0.22, 0.4275], ["Ge", 0.4875, 0.4849, 0.4283], ["Ge", 0.7669, 0.772, 0.4214], ["Ge", 0.1332, 0.3733, 0.3835], ["Ge", 0.3894, 0.1328, 0.3837], ["Ge", 0.1383, 0.8743, 0.3812], ["Ge", 0.3866, 0.6231, 0.3821], ["Ge", 0.6325, 0.3686, 0.3883], ["Ge", 0.8814, 0.1231, 0.38], ["Ge", 0.6264, 0.8817, 0.3813], ["Ge", 0.8826, 0.6209, 0.3862], ["Ge", 0.0041, 0.2541, 0.3406], ["Ge", 0.2591, 0.0071, 0.3413], ["Ge", 0.0026, 0.7496, 0.3412], ["Ge", 0.2533, 0.502, 0.3405], ["Ge", 0.5076, 0.2566, 0.3406], ["Ge", 0.7523, 0.0019, 0.3388], ["Ge", 0.5033, 0.7532, 0.3403], ["Ge", 0.7518, 0.4984, 0.3436], ["Ge", 0.125, 0.125, 0.2976], ["Ge", 0.375, 0.375, 0.2976], ["Ge", 0.125, 0.625, 0.2976], ["Ge", 0.375, 0.875, 0.2976], ["Ge", 0.625, 0.125, 0.2976], ["Ge", 0.875, 0.375, 0.2976], ["Ge", 0.625, 0.625, 0.2976], ["Ge", 0.875, 0.875, 0.2976], ["Ge", 0.0, 0.0, 0.2551], ["Ge", 0.25, 0.25, 0.2551], ["Ge", 0.0, 0.5, 0.2551], ["Ge", 0.25, 0.75, 0.2551], ["Ge", 0.5, 0.0, 0.2551], ["Ge", 0.75, 0.25, 0.2551], ["Ge", 0.5, 0.5, 0.2551], ["Ge", 0.75, 0.75, 0.2551], ["Ge", 0.125, 0.375, 0.2126], ["Ge", 0.375, 0.125, 0.2126], ["Ge", 0.125, 0.875, 0.2126], ["Ge", 0.375, 0.625, 0.2126], ["Ge", 0.625, 0.375, 0.2126], ["Ge", 0.875, 0.125, 0.2126], ["Ge", 0.625, 0.875, 0.2126], ["Ge", 0.875, 0.625, 0.2126], ["Ge", 0.0, 0.25, 0.1701], ["Ge", 0.25, 0.0, 0.1701], ["Ge", 0.0, 0.75, 0.1701], ["Ge", 0.25, 0.5, 0.1701], ["Ge", 0.5, 0.25, 0.1701], ["Ge", 0.75, 0.0, 0.1701], ["Ge", 0.5, 0.75, 0.1701], ["Ge", 0.75, 0.5, 0.1701], ["Ge", 0.125, 0.125, 0.1275], ["Ge", 0.375, 0.375, 0.1275], ["Ge", 0.125, 0.625, 0.1275], ["Ge", 0.375, 0.875, 0.1275], ["Ge", 0.625, 0.125, 0.1275], ["Ge", 0.875, 0.375, 0.1275], ["Ge", 0.625, 0.625, 0.1275], ["Ge", 0.875, 0.875, 0.1275], ["Ge", 0.9978, 0.0049, 0.085], ["Ge", 0.2425, 0.2581, 0.0825], ["Ge", 0.0032, 0.4955, 0.0836], ["Ge", 0.2491, 0.7524, 0.0872], ["Ge", 0.4994, 0.0048, 0.0847], ["Ge", 0.7446, 0.2509, 0.0836], ["Ge", 0.5, 0.498, 0.0824], ["Ge", 0.7477, 0.7475, 0.0857], ["Ge", 0.125, 0.3838, 0.0337], ["Ge", 0.3716, 0.1326, 0.0434], ["Ge", 0.13, 0.8818, 0.0457], ["Ge", 0.3633, 0.6267, 0.0436], ["Ge", 0.6248, 0.3715, 0.0374], ["Ge", 0.8695, 0.1241, 0.0414], ["Ge", 0.63, 0.8784, 0.0441], ["Ge", 0.8655, 0.6134, 0.0445], ["Ge", 0.9746, 0.2608, 0.9971], ["Ge", 0.2661, 0.9913, 0.0009], ["Ge", 0.9979, 0.7478, 0.0125], ["Ge", 0.2154, 0.5578, 0.9919], ["Ge", 0.496, 0.2398, 0.9967], ["Ge", 0.783, 0.9618, 0.9994], ["Ge", 0.4793, 0.7728, 0.0076], ["Ge", 0.7706, 0.4791, 0.9944], ["Pr", 0.029, 0.2971, 0.736], ["Pr", 0.5183, 0.9048, 0.8257], ["O", 0.132, 0.324, 0.8957], ["O", 0.9436, 0.7025, 0.6136], ["Pr", 0.3973, 0.769, 0.7249], ["Pr", 0.8553, 0.9275, 0.5026], ["O", 0.5498, 0.4582, 0.6064], ["O", 0.1614, 0.6267, 0.5507], ["O", 0.7121, 0.7651, 0.4703], ["Pr", 0.2004, 0.1529, 0.6669], ["O", 0.1459, 0.8182, 0.9132], ["O", 0.5209, 0.5451, 0.4755], ["O", 0.0005, 0.1756, 0.954], ["O", 0.4452, 0.2257, 0.8691], ["O", 0.211, 0.1398, 0.8416], ["O", 0.6774, 0.8988, 0.542], ["Pr", 0.9164, 0.2906, 0.8974], ["Pr", 0.2672, 0.9809, 0.4975], ["Pr", 0.6094, 0.4522, 0.7187], ["O", 0.1514, 0.6233, 0.4381], ["O", 0.0363, 0.0195, 0.4711], ["O", 0.578, 0.0941, 0.8051], ["O", 0.2332, 0.6547, 0.6978], ["Pr", 0.4732, 0.5575, 0.8245], ["Ga", 0.2288, 0.7404, 0.8282], ["O", 0.0112, 0.4624, 0.6114], ["Ga", 0.7788, 0.2478, 0.706], ["Pr", 0.8934, 0.8316, 0.8239], ["O", 0.2015, 0.3748, 0.698], ["O", 0.9117, 0.7778, 0.5352], ["O", 0.994, 0.599, 0.6915], ["O", 0.3263, 0.8546, 0.8488], ["O", 0.7553, 0.883, 0.7653], ["Pr", 0.8258, 0.4586, 0.8045], ["Pr", 0.5791, 0.4151, 0.538], ["O", 0.3669, 0.873, 0.9881], ["O", 0.7504, 0.9729, 0.9473], ["O", 0.4785, 0.2709, 0.7425], ["O", 0.0608, 0.0903, 0.7148], ["O", 0.5264, 0.9459, 0.9062], ["O", 0.7159, 0.9, 0.8516], ["Pr", 0.8527, 0.2986, 0.6065], ["Pr", 0.1267, 0.792, 0.6566], ["Pr", 0.0149, 0.2682, 0.5032], ["Pr", 0.2796, 0.2053, 0.9106], ["O", 0.0663, 0.7215, 0.8301], ["O", 0.5466, 0.0661, 0.6043], ["O", 0.4063, 0.4796, 0.7057], ["O", 0.2977, 0.7718, 0.4731], ["Ga", 0.2797, 0.2405, 0.5532], ["O", 0.8856, 0.8774, 0.4322], ["O", 0.0359, 0.472, 0.4789], ["Ga", 0.2692, 0.5115, 0.6767], ["Pr", 0.0121, 0.9602, 0.9267], ["O", 0.2602, 0.5945, 0.8521], ["O", 0.2495, 0.7576, 0.7738], ["Pr", 0.3549, 0.8093, 0.9155], ["Pr", 0.8146, 0.8542, 0.5966], ["O", 0.1851, 0.3743, 0.5441], ["O", 0.5682, 0.1126, 0.979], ["O", 0.4058, 0.9768, 0.7637], ["Pr", 0.5641, 0.0779, 0.5381], ["O", 0.7862, 0.8871, 0.6656], ["O", 0.9001, 0.7786, 0.8959], ["O", 0.7824, 0.499, 0.6355], ["O", 0.9997, 0.9987, 0.7956], ["O", 0.9541, 0.4733, 0.8662], ["Pr", 0.5657, 0.7335, 0.5183], ["Pr", 0.9595, 0.5819, 0.5491], ["O", 0.3879, 0.9612, 0.5497], ["O", 0.8277, 0.6629, 0.7873], ["O", 0.6859, 0.187, 0.9041], ["O", 0.0373, 0.4662, 0.7775], ["Ga", 0.656, 0.7929, 0.6736], ["O", 0.6237, 0.4986, 0.7833], ["O", 0.6659, 0.2596, 0.5684], ["Ga", 0.6611, 0.5746, 0.608], ["O", 0.7365, 0.2959, 0.839], ["O", 0.5192, 0.6861, 0.8819], ["O", 0.0574, 0.2313, 0.6076], ["O", 0.4243, 0.3175, 0.9577], ["O", 0.3636, 0.3921, 0.4456], ["O", 0.6888, 0.5967, 0.5524], ["O", 0.9064, 0.3741, 0.5452], ["Ga", 0.0683, 0.0797, 0.585], ["O", 0.5395, 0.7355, 0.7855], ["O", 0.9218, 0.0354, 0.5669], ["Pr", 0.6887, 0.7863, 0.9099], ["Pr", 0.1495, 0.4133, 0.8323], ["Pr", 0.5399, 0.0817, 0.7204], ["Ga", 0.1506, 0.3795, 0.6011], ["Pr", 0.3994, 0.9399, 0.6238], ["O", 0.5269, 0.8866, 0.6836], ["O", 0.8768, 0.3724, 0.9734], ["O", 0.9079, 0.8579, 0.9857], ["O", 0.4063, 0.6018, 0.547], ["O", 0.8076, 0.3734, 0.7401], ["O", 0.4644, 0.9835, 0.472], ["O", 0.9856, 0.2541, 0.8109], ["O", 0.4, 0.1203, 0.6681], ["Pr", 0.8893, 0.9716, 0.7181], ["Pr", 0.1893, 0.9752, 0.754], ["O", 0.6502, 0.6765, 0.7124], ["O", 0.1451, 0.99, 0.6227], ["O", 0.3281, 0.4039, 0.7922], ["O", 0.3019, 0.7565, 0.6178], ["O", 0.7558, 0.1232, 0.7407], ["Pr", 0.388, 0.1855, 0.8031], ["Pr", 0.5029, 0.5204, 0.9353], ["O", 0.2886, 0.5751, 0.9459], ["O", 0.1717, 0.1187, 0.5427], ["O", 0.2392, 0.2051, 0.7494], ["O", 0.6474, 0.1142, 0.4491], ["Ga", 0.2922, 0.629, 0.586], ["Ga", 0.9285, 0.5666, 0.6449], ["Pr", 0.5037, 0.2577, 0.6245], ["O", 0.9094, 0.2433, 0.6756], ["O", 0.0829, 0.6507, 0.9794], ["Ga", 0.0539, 0.1171, 0.8299], ["O", 0.708, 0.5446, 0.9524], ["O", 0.9561, 0.0836, 0.8739], ["O", 0.2849, 0.2673, 0.6093], ["O", 0.8364, 0.2547, 0.4686], ["Ga", 0.6163, 0.0633, 0.9291], ["O", 0.5264, 0.7232, 0.9605], ["O", 0.2244, 0.0342, 0.952], ["Ga", 0.3315, 0.35, 0.7377], ["Pr", 0.0532, 0.6437, 0.8989], ["Pr", 0.069, 0.6513, 0.7501], ["O", 0.4333, 0.2536, 0.5397], ["Ga", 0.6938, 0.7294, 0.7637], ["O", 0.2681, 0.9063, 0.6919], ["Ga", 0.599, 0.285, 0.8712], ["Pr", 0.7687, 0.1086, 0.8135], ["O", 0.2532, 0.5049, 0.6218], ["O", 0.0433, 0.8398, 0.7232], ["Pr", 0.2608, 0.5427, 0.4998], ["O", 0.5569, 0.4408, 0.8764], ["O", 0.2228, 0.2002, 0.4694], ["O", 0.6427, 0.264, 0.6773], ["O", 0.6414, 0.7296, 0.6226]]}, "structure_after_r2scan": {"lattice_angstrom": [[11.361, 0.0, 0.0], [0.0, 11.361, 0.0], [0.0, 0.0, 33.401]], "sites_fractional": [["Ge", 0.9916, 0.9884, 0.4221], ["Ge", 0.2747, 0.2647, 0.4249], ["Ge", 0.038, 0.5155, 0.4282], ["Ge", 0.2494, 0.741, 0.4232], ["Ge", 0.5331, 0.0295, 0.4272], ["Ge", 0.7531, 0.2248, 0.4252], ["Ge", 0.4811, 0.484, 0.4283], ["Ge", 0.7653, 0.7706, 0.4218], ["Ge", 0.1308, 0.3719, 0.3829], ["Ge", 0.391, 0.1324, 0.3833], ["Ge", 0.1338, 0.8781, 0.3824], ["Ge", 0.3839, 0.6247, 0.3822], ["Ge", 0.6299, 0.3713, 0.3882], ["Ge", 0.8783, 0.1216, 0.379], ["Ge", 0.6258, 0.881, 0.3821], ["Ge", 0.8821, 0.6204, 0.3873], ["Ge", 0.0025, 0.2523, 0.3397], ["Ge", 0.258, 0.0061, 0.3411], ["Ge", 0.0019, 0.7496, 0.3416], ["Ge", 0.2525, 0.5014, 0.3402], ["Ge", 0.5077, 0.2569, 0.34], ["Ge", 0.7504, 0.9995, 0.3382], ["Ge", 0.5029, 0.7529, 0.3399], ["Ge", 0.752, 0.4995, 0.3432], ["Ge", 0.125, 0.125, 0.2976], ["Ge", 0.375, 0.375, 0.2976], ["Ge", 0.125, 0.625, 0.2976], ["Ge", 0.375, 0.875, 0.2976], ["Ge", 0.625, 0.125, 0.2976], ["Ge", 0.875, 0.375, 0.2976], ["Ge", 0.625, 0.625, 0.2976], ["Ge", 0.875, 0.875, 0.2976], ["Ge", 0.0, 0.0, 0.2551], ["Ge", 0.25, 0.25, 0.2551], ["Ge", 0.0, 0.5, 0.2551], ["Ge", 0.25, 0.75, 0.2551], ["Ge", 0.5, 0.0, 0.2551], ["Ge", 0.75, 0.25, 0.2551], ["Ge", 0.5, 0.5, 0.2551], ["Ge", 0.75, 0.75, 0.2551], ["Ge", 0.125, 0.375, 0.2126], ["Ge", 0.375, 0.125, 0.2126], ["Ge", 0.125, 0.875, 0.2126], ["Ge", 0.375, 0.625, 0.2126], ["Ge", 0.625, 0.375, 0.2126], ["Ge", 0.875, 0.125, 0.2126], ["Ge", 0.625, 0.875, 0.2126], ["Ge", 0.875, 0.625, 0.2126], ["Ge", 0.0, 0.25, 0.1701], ["Ge", 0.25, 0.0, 0.1701], ["Ge", 0.0, 0.75, 0.1701], ["Ge", 0.25, 0.5, 0.1701], ["Ge", 0.5, 0.25, 0.1701], ["Ge", 0.75, 0.0, 0.1701], ["Ge", 0.5, 0.75, 0.1701], ["Ge", 0.75, 0.5, 0.1701], ["Ge", 0.125, 0.125, 0.1275], ["Ge", 0.375, 0.375, 0.1275], ["Ge", 0.125, 0.625, 0.1275], ["Ge", 0.375, 0.875, 0.1275], ["Ge", 0.625, 0.125, 0.1275], ["Ge", 0.875, 0.375, 0.1275], ["Ge", 0.625, 0.625, 0.1275], ["Ge", 0.875, 0.875, 0.1275], ["Ge", 0.9971, 0.0043, 0.0852], ["Ge", 0.2407, 0.2586, 0.0828], ["Ge", 0.0011, 0.4961, 0.0829], ["Ge", 0.2478, 0.7538, 0.0873], ["Ge", 0.4983, 0.0057, 0.0848], ["Ge", 0.7438, 0.2495, 0.0839], ["Ge", 0.4983, 0.4982, 0.0825], ["Ge", 0.7461, 0.7475, 0.0855], ["Ge", 0.1204, 0.3812, 0.0322], ["Ge", 0.3661, 0.1298, 0.0437], ["Ge", 0.1267, 0.8804, 0.0451], ["Ge", 0.3621, 0.6285, 0.0437], ["Ge", 0.6187, 0.3667, 0.0377], ["Ge", 0.8666, 0.1209, 0.0415], ["Ge", 0.6252, 0.8768, 0.0436], ["Ge", 0.8614, 0.6124, 0.0433], ["Ge", 0.9672, 0.2551, 0.9958], ["Ge", 0.2621, 0.9887, 0.0004], ["Ge", 0.9947, 0.7467, 0.0118], ["Ge", 0.2133, 0.5615, 0.992], ["Ge", 0.4859, 0.2371, 0.996], ["Ge", 0.7777, 0.9598, 0.9992], ["Ge", 0.4745, 0.7736, 0.0065], ["Ge", 0.7639, 0.4728, 0.9946], ["Pr", 0.0087, 0.3197, 0.7305], ["Pr", 0.5004, 0.9086, 0.824], ["O", 0.1144, 0.3163, 0.8958], ["O", 0.9523, 0.6942, 0.6224], ["Pr", 0.3795, 0.7537, 0.7237], ["Pr", 0.8601, 0.9082, 0.5056], ["O", 0.5425, 0.453, 0.6078], ["O", 0.1635, 0.6224, 0.5515], ["O", 0.7085, 0.7608, 0.47], ["Pr", 0.1932, 0.1557, 0.6683], ["O", 0.1366, 0.8179, 0.9137], ["O", 0.5079, 0.5403, 0.4766], ["O", 0.9825, 0.1671, 0.9532], ["O", 0.4333, 0.2074, 0.8697], ["O", 0.1922, 0.135, 0.8409], ["O", 0.682, 0.8945, 0.5427], ["Pr", 0.9008, 0.2846, 0.8959], ["Pr", 0.274, 0.9798, 0.4978], ["Pr", 0.586, 0.4463, 0.7233], ["O", 0.1531, 0.622, 0.4384], ["O", 0.0241, 0.0248, 0.4721], ["O", 0.5612, 0.0962, 0.8014], ["O", 0.2017, 0.6526, 0.6958], ["Pr", 0.4525, 0.5564, 0.8253], ["Ga", 0.2114, 0.74, 0.8269], ["O", 0.0156, 0.4536, 0.6124], ["Ga", 0.7603, 0.247, 0.7056], ["Pr", 0.8726, 0.8332, 0.8222], ["O", 0.1963, 0.37, 0.6952], ["O", 0.9045, 0.7533, 0.5393], ["O", 0.9767, 0.5243, 0.6995], ["O", 0.3162, 0.8448, 0.8486], ["O", 0.7383, 0.8775, 0.7639], ["Pr", 0.8129, 0.455, 0.8057], ["Pr", 0.5667, 0.4123, 0.5399], ["O", 0.3618, 0.8719, 0.9864], ["O", 0.7375, 0.9687, 0.9479], ["O", 0.457, 0.2746, 0.743], ["O", 0.0449, 0.0901, 0.7114], ["O", 0.5143, 0.9412, 0.9064], ["O", 0.6975, 0.9066, 0.85], ["Pr", 0.8497, 0.2961, 0.6053], ["Pr", 0.1219, 0.8013, 0.6544], ["Pr", 0.0219, 0.2616, 0.5004], ["Pr", 0.2658, 0.1985, 0.9097], ["O", 0.0487, 0.7306, 0.8281], ["O", 0.5456, 0.058, 0.6071], ["O", 0.3847, 0.5024, 0.7129], ["O", 0.294, 0.7776, 0.472], ["Ga", 0.2781, 0.2348, 0.5526], ["O", 0.8832, 0.8743, 0.4338], ["O", 0.0441, 0.4671, 0.4786], ["Ga", 0.257, 0.5128, 0.6768], ["Pr", 0.9963, 0.9559, 0.9247], ["O", 0.23, 0.5938, 0.8531], ["O", 0.231, 0.7546, 0.7723], ["Pr", 0.3441, 0.7973, 0.915], ["Pr", 0.8105, 0.8347, 0.5987], ["O", 0.1861, 0.3704, 0.5431], ["O", 0.5517, 0.1047, 0.98], ["O", 0.3794, 0.9891, 0.767], ["Pr", 0.5658, 0.0714, 0.5414], ["O", 0.7744, 0.8824, 0.6662], ["O", 0.8838, 0.784, 0.8949], ["O", 0.7886, 0.4932, 0.6284], ["O", 0.9756, 0.999, 0.7932], ["O", 0.9383, 0.4731, 0.8671], ["Pr", 0.5652, 0.7295, 0.5199], ["Pr", 0.9675, 0.5646, 0.5523], ["O", 0.391, 0.9522, 0.5503], ["O", 0.8087, 0.6608, 0.7889], ["O", 0.6687, 0.1921, 0.9091], ["O", 0.0182, 0.469, 0.7799], ["Ga", 0.6434, 0.789, 0.6749], ["O", 0.6086, 0.4988, 0.7872], ["O", 0.6625, 0.2545, 0.5694], ["Ga", 0.6556, 0.5674, 0.6085], ["O", 0.7237, 0.2913, 0.842], ["O", 0.5043, 0.6764, 0.8834], ["O", 0.0539, 0.2215, 0.6086], ["O", 0.4138, 0.3154, 0.9575], ["O", 0.3563, 0.3918, 0.4444], ["O", 0.6772, 0.5913, 0.5525], ["O", 0.9134, 0.3624, 0.5442], ["Ga", 0.0705, 0.0723, 0.5851], ["O", 0.5186, 0.7361, 0.7849], ["O", 0.9291, 0.0062, 0.5695], ["Pr", 0.6725, 0.7923, 0.9077], ["Pr", 0.1309, 0.4046, 0.8321], ["Pr", 0.5233, 0.0779, 0.7226], ["Ga", 0.153, 0.3716, 0.6011], ["Pr", 0.3892, 0.9407, 0.6264], ["O", 0.513, 0.8805, 0.6856], ["O", 0.87, 0.368, 0.9738], ["O", 0.9049, 0.8606, 0.9858], ["O", 0.4057, 0.5978, 0.5473], ["O", 0.7865, 0.3643, 0.7431], ["O", 0.4682, 0.9903, 0.4725], ["O", 0.9635, 0.2543, 0.8122], ["O", 0.3916, 0.1187, 0.6693], ["Pr", 0.875, 0.9707, 0.7178], ["Pr", 0.1705, 0.9736, 0.7525], ["O", 0.6321, 0.6686, 0.7129], ["O", 0.1636, 0.991, 0.6212], ["O", 0.3142, 0.4036, 0.7952], ["O", 0.3022, 0.7497, 0.6205], ["O", 0.7361, 0.1173, 0.738], ["Pr", 0.3693, 0.1851, 0.8028], ["Pr", 0.4973, 0.517, 0.9346], ["O", 0.2916, 0.5813, 0.9474], ["O", 0.1669, 0.1162, 0.541], ["O", 0.2146, 0.2139, 0.7512], ["O", 0.6504, 0.1203, 0.4477], ["Ga", 0.2932, 0.6248, 0.5872], ["Ga", 0.9321, 0.55, 0.6488], ["Pr", 0.4985, 0.2492, 0.625], ["O", 0.889, 0.2507, 0.6744], ["O", 0.0788, 0.6474, 0.9791], ["Ga", 0.035, 0.1158, 0.8284], ["O", 0.6983, 0.5334, 0.9527], ["O", 0.9372, 0.0794, 0.8722], ["O", 0.2832, 0.2609, 0.6084], ["O", 0.8473, 0.2654, 0.4629], ["Ga", 0.6013, 0.0608, 0.9296], ["O", 0.5241, 0.7212, 0.9605], ["O", 0.2141, 0.038, 0.9534], ["Ga", 0.3115, 0.3534, 0.7397], ["Pr", 0.0367, 0.646, 0.8945], ["Pr", 0.0507, 0.6495, 0.7487], ["O", 0.4313, 0.2451, 0.539], ["Ga", 0.6746, 0.7239, 0.7642], ["O", 0.2606, 0.9057, 0.6937], ["Ga", 0.5825, 0.2779, 0.8721], ["Pr", 0.7552, 0.1121, 0.81], ["O", 0.2556, 0.4982, 0.6218], ["O", 0.0237, 0.8317, 0.7187], ["Pr", 0.2617, 0.5406, 0.4997], ["O", 0.529, 0.4309, 0.875], ["O", 0.2223, 0.1938, 0.4672], ["O", 0.6206, 0.2698, 0.6801], ["O", 0.6378, 0.7218, 0.6238]]}, "definitions": "The barrier for holes is the channel's valence edge less the insulator's, and that for electrons is the insulator's conduction edge less the channel's. By our own rule, the glass's valence edge passes over one filled level for every 20 anions, which in oxides usually puts it 0.2 to 0.7 eV under the highest, and with nitrogen can put it further. Its conduction edge passes over up to as many empty levels that are spread over fewer than ten atoms.", "run_times": ["r²SCAN and HSE06 on the channel's crystal in our DFT code (8 atoms): 44 s on 16 vCPUs (Intel Xeon).", "melt, quench and vibrations of the glass with PET-MAD, 6 runs (100 atoms): 1,234 to 2,004 s each on 4 vCPUs (AMD EPYC, Intel Xeon).", "r²SCAN relaxation of the glass in our DFT code, 6 runs (100 atoms): 270 to 1,003 s each on 16 vCPUs (AMD EPYC, Intel Xeon).", "levels of the glass in our DFT code, once with HSE06 and twice with dielectric-dependent PBE0, 6 runs (100 atoms): 258 to 734 s each on 16 vCPUs (AMD EPYC, Intel Xeon).", "melt and quench of the insulator on the channel with PET-MAD, 10 runs (229 atoms): 833 to 2,059 s each on 16 vCPUs (AMD EPYC, Intel Xeon).", "r²SCAN relaxation of the stack in our DFT code, 10 runs (229 atoms): 389 to 681 s each on 16 vCPUs (AMD EPYC, Intel Xeon)."]}